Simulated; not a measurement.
{"fragment": "MoO2(NH3)Cl2", "formula": "MoH3NO2Cl2", "face": "β-Mo₂N(001)", "about": "Part of a network of reactions for the thermal atomic layer deposition of Mo2N on itself. The slab was cut from the crystal at rev-vdW-DF2's lattice (a = 4.244, c = 7.987 Å), and is 10.3 Å thick, with its lowest 67% of atoms held and Mo and N outermost. In rev-vdW-DF2 it had the lowest surface energy of 12 endings with the film's own formula, of 8 low-index faces that aren't polar, each in its smallest cell. In rev-vdW-DF2's tests of this slab with Cl, CO and an adatom, a finer k-mesh than the energies' moved an energy of adsorption by up to 0.03 eV (1.3%), a wider cell (where the site was the same) by 0.01 eV (0.4%), and more held layers by 0.01 eV (0.6%), where the percentages are of those energies' mean size. In rev-vdW-DF2 3.5% of the bulk crystal's phonon modes are imaginary, down to 125i cm⁻¹, so it may distort, though this slab didn't. By that functional's static energies this ending would take up more N wherever the film is stable, so a lone fragment here binds to a face that would probably be partly covered. Vibrations are taken on a rigid slab, so by the reduced mass the stretch of a bond to one of its N, other than H's, can be a quarter or more too low. The film is taken to be this form of the crystal, though it may grow in another, or be amorphous.", "method": "Plane-wave PAW DFT. rev-vdW-DF2 made the structures and vibrations, from starts that learned potentials proposed, and r²SCAN+rVV10, optB88-vdW and RPBE are single points on those structures. optB88-vdW is close kin to rev-vdW-DF2, so their agreement shows little, and RPBE has no dispersion, so it binds large fragments too weakly. A star marks what is adsorbed. Each fragment is alone in its cell on a clean face, where a film that grows is crowded and rough. Energies are electronic, with no zero-point energy unless they say so. The slab is Mo72N36, with its lowest 72 atoms held, in a cell of 1.08 nm² by 27.5 Å, with a dipole correction. Its k-mesh is 2×2 shifted for structures and 3×3 shifted for energies, which are extrapolated from a Gaussian smearing of 0.2 eV. Each energy had a search for lower electronic states. rev-vdW-DF2's also tested for a magnet, and the other methods have spin only where it found one. Free molecules and solids were relaxed in rev-vdW-DF2 too, in cells and meshes of their own, and each method has one cutoff for them and the slab. Atoms count as bonded within 1.22 times the sum of their covalent radii plus 0.1 Å, and hollows of different stacking aren't told apart. Wavenumbers are with the slab held still, so by the reduced mass the stretch of a bond to one of its atoms is too low, by up to about half where that atom is much the lighter.", "search": "The learned potential PET-MAD relaxed 112 starts, which were made by docking it at random sites. It then tried 96 changes to the lowest. Another learned potential relaxed 144 more starts. DFT relaxed 2 of the proposed structures.", "known_errors": ["Against 9 binding energies of H, O and small molecules on Ru, Rh and Ir, derived from measurements, the mean absolute error was 0.33 eV (29% of the mean size) in rev-vdW-DF2, 0.49 (43%) in r²SCAN+rVV10, 0.33 (29%) in optB88-vdW and 0.29 (25%) in RPBE. In rev-vdW-DF2, all of them were too strong. RPBE's error is mostly that of NH₃ and two alkanes, which it binds too weakly or not at all. In rev-vdW-DF2, 7 differences between them of over 0.2 eV (0.61 on average) were 25% off, and 100% had the right sign. So rev-vdW-DF2 missed our pass mark (0.2 eV and 25%, with differences under 50% off and 85% right in sign). Trends between faces are barely tested. No measured case had a halogen, a precursor or a large ligand, or was on Mo or a compound.", "In all 26 whole reactions that were checked against tabulated enthalpies (of metal halides, carbonyls and RuO₄), all four methods put the way from the gaseous precursor to the film too far uphill, by a mean 1.6 to 1.9 eV a molecule (47% to 57% of the mean size). Their spread doesn't show this error, and how it's shared among the steps is unknown.", "A random 75 early fragments were searched again, about three times as hard and from another seed. In rev-vdW-DF2 that found a state over 0.1 eV lower (3% of a mean formation energy) in 6 of them, by at most 0.8 eV. The larger ones among them had had about 50 to 65 starts on PET-MAD, where later ones have 112."], "first_starts_that_became_something_else_on_PET-MAD": {"MoO2(NH3)Cl* + Cl*": 39, "MoO2Cl* + NH3* + Cl*": 7, "MoO2Cl2* + NH3*": 3, "MoO2(NH3)* + 2 Cl*": 1, "others": 1}, "formation_energy_eV": {"reaction": "Mo(solid) + 2 HCl(g) + NH3(g) + 2 H2O(g) → MoO2(NH3)Cl2* + 3 H2(g)", "rev-vdW-DF2": -7.06, "r²SCAN+rVV10": -7.6, "optB88-vdW": -7.43, "RPBE": -5.02, "range": "2.58 eV, 38% of their mean size (0.54 eV without RPBE)", "signs": "agree"}, "in_rev-vdW-DF2": {"bonded": "Mo to 4 Mo; Cl to 1 Mo (×2); O to 1 Mo (×2)", "bonds_to_the_slab_Å": {"Mo1–Mo(s)": [2.71, 2.77, 2.9, 2.99], "Cl2–Mo(s)": [2.47], "Cl3–Mo(s)": [2.48], "O8–Mo(s)": [1.97], "O9–Mo(s)": [1.99]}, "own_bonds_Å": {"Mo1–Cl2": 2.54, "Mo1–Cl3": 2.54, "Mo1–N4": 2.29, "N4–H5": 1.02, "N4–H6": 1.02, "N4–H7": 1.02, "Mo1–O8": 1.88, "Mo1–O9": 1.85}, "bader_charge_e": -1.42, "bader_charges_e": {"Mo1": 1.55, "Cl2": -0.6, "Cl3": -0.6, "N4": -1.02, "H5": 0.4, "H6": 0.38, "H7": 0.39, "O8": -0.97, "O9": -0.95}, "work_function_eV": {"clean": 4.15, "with_it": 3.52}, "d_band_centre_of_the_bonded_atoms_when_clean_eV": -0.3, "largest_move_of_a_slab_atom_Å": 0.14, "wavenumbers_cm-1": "86 89 104 116 133 143 156 187 187 213 245 256 272 308 358 444 484 588 590 653 671 1125 1586 1603 3348 3462 3483", "poses_and_their_eV_above_it_on_the_structures_mesh": [["Mo to 4 Mo; Cl to 1 Mo (×2); O to 1 Mo (×2)", 0.0], ["Mo to 4 Mo; Cl to 1 Mo (×2); O to 1 Mo (×2)", 0.43]], "structure_Å": "Mo1 0.00 0.00 1.73; Cl2 1.70 1.82 2.22; Cl3 -1.65 1.85 2.25; N4 0.02 -0.35 3.99; H5 0.86 -0.89 4.18; H6 0.01 0.48 4.58; H7 -0.80 -0.93 4.21; O8 1.44 -1.22 1.82; O9 -1.40 -1.21 1.75; Mo(s) 1.52 1.65 -0.24; Mo(s) -1.45 -1.29 -0.24; Mo(s) -1.41 1.64 -0.21; Mo(s) 1.47 -1.27 -0.15"}, "run_times": ["a search for a fragment's poses with the learned potential PET-MAD (117 atoms): 1,621 s on 16 vCPUs (AMD EPYC).", "relaxations with a learned potential, and not DFT (117 atoms): 20 s on one shared H100.", "rev-vdW-DF2 relaxation of a slab, 3 runs (108 to 117 atoms): 56 to 446 s each on 16 vCPUs (AMD EPYC).", "rev-vdW-DF2 single point on a slab, with a search for lower electronic states, 3 runs (108 to 117 atoms): 31 to 1,487 s each on 16 vCPUs (AMD EPYC, Intel Xeon).", "r²SCAN+rVV10 single point on a slab, with a search for lower electronic states, 2 runs (108 to 117 atoms): 215 to 227 s each on 16 vCPUs (AMD EPYC).", "optB88-vdW single point on a slab, with a search for lower electronic states, 2 runs (108 to 117 atoms): 86 to 95 s each on 16 vCPUs (AMD EPYC, Intel Xeon).", "RPBE single point on a slab, with a search for lower electronic states, 2 runs (108 to 117 atoms): 54 to 122 s each on 16 vCPUs (AMD EPYC, Intel Xeon).", "rev-vdW-DF2 force constants of an adsorbate by finite differences in the DFT code, 2 runs (117 atoms): 723 to 1,102 s each on 16 vCPUs (Intel Xeon)."]}